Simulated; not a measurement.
{"formula": "Hf5Ge3", "space_group": "P6_3/mcm", "property": "relaxed structure and formation energy", "method": {"name": "r²SCAN", "program": "dft", "known_error": "On alloys and other crystals with few anions or none in our tests, it missed measured formation enthalpies by 0.05 eV per atom and volumes by 1.5% on average."}, "notes": ["A learned potential took the relaxation's first steps, and DFT finished it. No distortion of lower symmetry was looked for, except any that an order of spins or orbitals brings, so the crystal may be unstable against one.", "The values with spin–orbit coupling rest on a further run, with no atom moved. All the others leave it out.", "The hull is built from a list of measured and predicted phases of these elements, in the same method. Most of those were relaxed by a learned potential and then loosely by DFT, which in a few left the potential's cell as it was.", "In our tests the cohesive energies of 22 transition metals missed by 0.4 eV per atom on average, and a compound carries its elements' errors in proportion.", "The states at the Fermi level are averaged over about 0.1 eV.", "A label such as Hf1 counts that element's sites, in the structure's order.", "The formation energy is relative to hcp Hf and diamond Ge.", "Our list of phases has no other structure of this formula, so none was compared."], "values": {"formation_energy_eV_per_atom": -0.736, "energy_above_hull_meV_per_atom": 8, "cohesive_energy_eV_per_atom": 6.17, "band_gap_eV": 0.0, "states_at_fermi_level_per_eV_per_atom": 0.37, "unenhanced_sommerfeld_coefficient_mJ_per_K2_per_mol_of_atoms": 0.87, "density_g_per_cm3": 12.15, "volume_Å3_per_atom": 18.97, "magnetic_order": "none", "formation_energy_with_spin_orbit_eV_per_atom": -0.737, "band_gap_with_spin_orbit_eV": 0.0, "states_at_fermi_level_with_spin_orbit_per_eV_per_atom": 0.39, "dimensions_of_bonding": 3, "is_polar": false, "nearest_neighbours_Å": {"Hf–Ge": 2.72, "Hf–Hf": 2.77}, "neighbours": {"Hf1": "8 Hf (2 at 2.77 and 6 at 3.33 Å) and 6 Ge at 2.82 Å", "Hf2": "5 Ge (2 at 2.72, 1 at 2.85 and 2 at 2.97 Å) and 10 Hf (4 at 3.33, 4 at 3.42 and 2 at 3.48 Å)", "Ge": "9 Hf at 2.72 to 2.97 Å"}, "shortest_distances_of_other_pairs_Å": {"Ge–Ge": 3.28}, "lowest_mixture_of_other_formulas": [{"formula": "Hf3Ge2", "space_group": "P4/mbm", "share_of_atoms": 0.625, "formation_energy_eV_per_atom": -0.759, "structure_is_from": "the Materials Project"}, {"formula": "Hf2Ge", "space_group": "I4/mcm", "share_of_atoms": 0.375, "formation_energy_eV_per_atom": -0.718, "structure_is_from": "the Materials Project"}], "energy_above_that_mixture_meV_per_atom": 8}, "measured": ["The measured hardness is 7.7 GPa, a Vickers hardness, by indentation, on a polycrystal (Seropegin et al., Vestnik Moskovskogo Universiteta, Seriya 2: Khimiya, 1999).", "Measured: band gap 0 eV (metallic, no gap)."], "structure": {"cell": {"a": 7.96, "c": 5.531}, "sites": [["Hf", "4d", "1/3", "2/3", 0], ["Hf", "6g", 0.2525, 0, 0.25], ["Ge", "6g", 0.6109, 0, 0.25]], "relaxed_in": "r²SCAN", "before_relaxation": {"source": "a calculated one from the Materials Project", "space_group": "P6_3/mcm", "cell": {"a": 7.942, "c": 5.526}, "sites": [["Hf", "4d", "1/3", "2/3", 0], ["Hf", "6g", 0.2531, 0, 0.25], ["Ge", "6g", 0.6108, 0, 0.25]]}}, "notes_on_the_results": {"notes": ["The relaxed crystal is itself among the listed phases, one from the Materials Project, and the Materials Project or the COD lists a sample in its space group.", "No lower state came from starting with parallel or opposed spins."]}, "run_times": {"relaxation_and_ground_state": ["r²SCAN single point, 10 runs (16 atoms): from 11 s (175 k-points, light settings) to 2.9 min (175 k-points, spin-polarised, light settings) on 4 vCPUs, summing to 13 min.", "r²SCAN single point (16 atoms, 175 k-points, spin-polarised, light settings): 28 s on 16 vCPUs (AMD EPYC).", "r²SCAN single point, 2 runs (32 atoms, spin-polarised, light settings): 16 s (100 k-points) and 26 s (126 k-points) on one H100 GPU.", "r²SCAN relaxation (16 atoms, 175 k-points, 4 steps): 24 s on 16 vCPUs (AMD EPYC).", "r²SCAN single point with band energies (16 atoms, 175 k-points, bands at 96 k-points): 22 s on 16 vCPUs (AMD EPYC).", "r²SCAN single point with density of states (16 atoms, 96 k-points, 768-point k-mesh for the density of states): 89 s on 4 vCPUs (Intel Xeon Platinum 8488C).", "r²SCAN+SOC single point with density of states (16 atoms, 96 k-points, 768-point k-mesh for the density of states): 20 min on 4 vCPUs (Intel Xeon 6975P-C).", "Together these used 2.6 vCPU-hours and 42 s of an H100."]}}